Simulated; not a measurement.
{"formula": "TlAgMg2S4", "space_group": "I-42m", "property": "relaxed structure and formation energy", "method": {"name": "r²SCAN", "program": "dft", "known_error": "On compounds other than oxides and halides in our tests, it missed measured formation enthalpies by 0.06 eV per atom and volumes by 1.6% on average. Its competing phases and elements may have used any of our builds. Put on one zero, their energies agreed within 0.13 meV per atom in nine of ten, but about one magnetic run in fifty ended in another state."}, "notes": ["A learned potential took the relaxation's first steps, and DFT finished it. No distortion of lower symmetry was looked for, except any that an order of spins or orbitals brings, so the crystal may be unstable against one.", "The values with spin–orbit coupling rest on a further run, with no atom moved. All the others leave it out.", "The hull is built from a list of measured and predicted phases of these elements, in the same method. Most of those were relaxed by a learned potential and then loosely by DFT, which in a few left the potential's cell as it was.", "In our tests the cohesive energies of 22 transition metals missed by 0.4 eV per atom on average, and a compound carries its elements' errors in proportion.", "Without spin–orbit coupling, which lowers free atoms of Tl, Pb, Bi and Po, the cohesive energy is too high.", "Our list of phases has no other structure of this formula, so none was compared.", "r²SCAN puts Cu's and Ag's filled d levels too high, so such a compound's gap is typically 0.6 to 1.1 eV too narrow, and can close."], "structure": {"cell": {"a": 5.834, "c": 11.333}, "sites": [["Tl", "2a", 0, 0, 0], ["Ag", "2b", 0, 0, 0.5], ["Mg", "4d", 0, 0.5, 0.25], ["S", "8i", 0.2507, 0.2507, 0.3674]], "relaxed_in": "r²SCAN", "before_relaxation": {"source": "a calculated one from the Alexandria database", "space_group": "I-42m", "cell": {"a": 5.869, "c": 11.441}, "sites": [["Tl", "2a", 0, 0, 0], ["Ag", "2b", 0, 0, 0.5], ["Mg", "4d", 0, 0.5, 0.25], ["S", "8i", 0.2497, 0.2497, 0.3672]]}}, "values": {"formation_energy_eV_per_atom": -0.925, "energy_above_hull_meV_per_atom": 30, "cohesive_energy_eV_per_atom": 3.45, "band_gap_eV": 1.41, "gap_is_direct": true, "least_direct_gap_eV": 1.41, "density_g_per_cm3": 4.21, "volume_Å3_per_atom": 24.11, "magnetic_order": "none", "formation_energy_with_spin_orbit_eV_per_atom": -0.921, "band_gap_with_spin_orbit_eV": 1.4, "least_direct_gap_with_spin_orbit_eV": 1.4, "dimensions_of_bonding": 3, "is_polar": false, "nearest_neighbours_Å": {"Mg–S": 2.45, "Tl–S": 2.55, "Ag–S": 2.56}, "neighbours": {"Tl": "4 S at 2.55 Å [TlS₄ tetrahedron]", "Ag": "4 S at 2.56 Å [AgS₄ tetrahedron]", "Mg": "4 S at 2.45 Å [MgS₄ tetrahedron, angles 107 to 114°]", "S": "2 Mg at 2.45 Å, 1 Tl at 2.55 Å and 1 Ag at 2.56 Å"}, "lowest_mixture_of_other_formulas": [{"formula": "MgS", "space_group": "Fm-3m", "share_of_atoms": 0.5, "formation_energy_eV_per_atom": -1.677, "structure_is_from": "the Materials Project"}, {"formula": "Tl2Ag4S3", "space_group": "Pmmn", "share_of_atoms": 0.281, "formation_energy_eV_per_atom": -0.256, "structure_is_by_analogy": true}, {"formula": "Tl2S5", "space_group": "P2_12_12_1", "share_of_atoms": 0.219, "formation_energy_eV_per_atom": -0.201, "structure_is_from": "the Materials Project"}], "energy_above_that_mixture_meV_per_atom": 30}, "notes_on_the_results": {"notes": ["Through its 4 S, Tl shares corners with 4 Ag and 8 Mg. Through its 4 S, Ag shares corners with 4 Tl and 8 Mg. Through its 4 S, Mg shares corners with 4 Tl, 4 Ag and 4 Mg (Mg–S–Mg 114°).", "The formation energy is relative to hcp Tl, fcc Ag, hcp Mg and orthorhombic S₈.", "No moments survive from a start with parallel spins.", "The band gap is direct, at Γ."]}, "run_times": {"relaxation_and_ground_state": ["The learned potential PET-MAD, first guess at the structure, which DFT may not use (8 atoms): 9 s on 4 vCPUs (Intel Xeon).", "r²SCAN single point, 3 runs (8 atoms): from 6 s (32 k-points) to 15 s (75 k-points, spin-polarised) on 4 vCPUs (Intel Xeon), summing to 34 s.", "r²SCAN relaxation (8 atoms, 75 k-points, 4 steps): 13 s on 4 vCPUs (Intel Xeon).", "r²SCAN single point with band energies, 2 runs (8 atoms, 75 k-points): 8 s (bands at 3 k-points) and 18 s (bands at 49 k-points) on 4 vCPUs (Intel Xeon).", "r²SCAN+SOC single point with band energies (8 atoms, 32 k-points, bands at 7 k-points): 14 s on 4 vCPUs (Intel Xeon).", "Together these used 6.4 vCPU-minutes."]}}